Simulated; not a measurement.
{"formula": "LaCo3P2", "space_group": "Pmmn", "property": "Bader charges", "method": {"name": "r²SCAN, with Bader's analysis of the density", "program": "our DFT code", "known_error": "In our tests on over 100 crystals, our DFT code's and VASP's mean charges of an element differed by 0.01 e in the median, and by about 0.3 e at most, in perchlorates, where our DFT code's match a calculation with all the electrons."}, "notes": ["Sites are numbered by element in the order of the structure's list, and are given only where an element's atoms differ by 0.05 e or more.", "A Bader charge is not an oxidation state: in a salt it's usually smaller, and in an alloy it also counts how the atoms share the space.", "Our own script averages the atoms' charges, and gives any maximum of the density on a bond between two like atoms of a non-metal or metalloid to those atoms.", "Electrons between the atoms, as in an electride, count as an atom's unless the density has a maximum there.", "The remaining notes are on the crystal's structure and ground state.", "r²SCAN puts the magnetic metals Cr, Fe and Co too low in energy beside many of their compounds, so one that has been made can seem unstable, most of all where that element is among its competing phases.", "r²SCAN can give a metal moments that are too large, or that the real one lacks, and can choose the wrong order."], "values": {"mean_charges_e": {"La": 1.45, "Co": 0.06, "P": -0.82}, "charges_of_unlike_sites_e": {"Co1": 0.04, "Co2": 0.39, "Co3": -0.35, "Co4": 0.12, "Co5": 0.03, "Co6": 0.08, "P1": -0.84, "P2": -0.81, "P3": -0.71, "P4": -0.92}, "mean_basin_volumes_Å3": {"La": 18.5, "Co": 11.5, "P": 15.6}}, "structure": {"origin_choice": 2, "cell": {"a": 3.828, "b": 10.601, "c": 12.464}, "sites": [["La", "2a", 0.25, 0.25, 0.02], ["La", "4e", 0.25, 0.0669, 0.2921], ["Co", "2a", 0.25, 0.25, 0.4872], ["Co", "2b", 0.25, 0.75, 0.3504], ["Co", "2b", 0.25, 0.75, 0.7946], ["Co", "4e", 0.25, 0.1354, 0.7847], ["Co", "4e", 0.25, 0.5494, 0.0716], ["Co", "4e", 0.25, 0.5836, 0.5034], ["P", "2b", 0.25, 0.75, 0.1662], ["P", "2b", 0.25, 0.75, 0.6115], ["P", "4e", 0.25, 0.0977, 0.6009], ["P", "4e", 0.25, 0.549, 0.8891]], "relaxed_in": "r²SCAN", "starting_structure": "a guess, made by putting other elements into another crystal's structure, and relaxing or resizing it with learned potentials"}, "ground_state": {"method": "r²SCAN", "program": "our DFT code", "energy_above_hull_meV_per_atom": 73, "magnetic_order": "ferrimagnetic"}, "run_times": {"this_property": ["Our DFT code, r²SCAN single point with Bader charges (36 atoms, 192 k-points, spin-polarised): 7.0 min on 16 vCPUs (Intel Xeon)."]}}